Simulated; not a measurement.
{"formula": "CdGa4As4S", "space_group": "R3m", "property": "point defect", "of": {"defect": "Li on Cd's site"}, "method": {"name": "r²SCAN supercell at one k-point, searched from several starting structures in PBEsol, corrected for its size, and set against HSE06's band edges", "program": "VASP 6.6.1, with our DFT code for the band edges and the permittivity, and pydefect 0.10.1 for the correction", "known_error": "Twenty-four acceptors' levels were 0.26 eV from measured ones on average, and mostly too deep; formation energies were 0.5 eV off for Schottky and Frenkel pairs, nearly all in halides, and a like calculation of neutral oxygen vacancies was 0.8 eV off."}, "notes": ["Charges from +1 to −1 were calculated, in a supercell of 70 atoms whose images lie 10.6 Å apart. There, at one mean-value k-point, away from Γ, VASP relaxed eight defect structures with PBEsol, and then, with r²SCAN, the best at each charge that the defect held. A relaxation stops, often at its first step in the second functional, once it is predicted to gain under 4 meV more in the first or 8 meV in the second, and that gain is counted. One that runs out of steps may have up to 50 meV left. The size correction (after Kumagai and Oba) uses a static permittivity of 12.7 to 13.0 by axis.", "Only the nearest neighbours are listed, so longer bonds may be left out."], "caution": "Some of these results are doubtful; see the notes after them.", "values": {"host_band_gap_eV": 1.24, "stable_charges": [0, -1], "transition_levels": [{"charges": "0/-1", "above_valence_band_eV": 0.04, "below_conduction_band_eV": 1.2, "kind": "shallow acceptor"}], "formation_energy_with_fermi_level_at_valence_band_top_eV": {"0": 0.76, "-1": 0.79}, "formation_energy_with_fermi_level_in_mid_gap_eV": 0.17, "growth_for_these_energies": {"favours_the_defect": "most", "chemical_potentials_from_elements_at_0_K_eV": {"Li": -1.73, "Cd": -0.55}, "in_equilibrium_with": ["the phases into which the crystal would decompose, in its place", "elemental As", "solid GaAs from the Materials Project", "solid Li₂S from the Materials Project", "solid LiGaS₂ from the Materials Project"]}}, "structure": {"cell": {"a": 4.02, "c": 49.762}, "sites": [["Cd", "3a", 0, 0, 0], ["Ga", "3a", 0, 0, 0.1997], ["Ga", "3a", 0, 0, 0.4016], ["Ga", "3a", 0, 0, 0.5984], ["Ga", "3a", 0, 0, 0.8006], ["As", "3a", 0, 0, 0.0521], ["As", "3a", 0, 0, 0.2492], ["As", "3a", 0, 0, 0.4512], ["As", "3a", 0, 0, 0.8502], ["S", "3a", 0, 0, 0.6447]], "relaxed_in": "r²SCAN", "starting_structure": "a calculated one from the Materials Project"}, "ground_state": {"method": "r²SCAN", "program": "our DFT code", "energy_above_hull_meV_per_atom": 7, "magnetic_order": "none"}, "notes_on_the_results": {"notes": ["Aligned by the mean electrostatic potential, HSE06's valence-band top lies 0.17 eV below r²SCAN's, and its conduction-band bottom 0.22 eV above r²SCAN's, whose gap is 0.85 eV with the supercell's settings. Unless it is said below, a deep level stays put while those edges move, so its depth changes by that edge's shift.", "The level (0/−1) is shallow: no deeper state of its hole was found by a search that began in PBEsol, and a hydrogen-like model with a calculated band mass of 0.44 free-electron masses binds it by roughly 0.036 eV.", "At a charge of −1, it has 3 S at 2.39 to 2.42 Å and 1 As at 2.59 Å, where Cd had 3 S at 2.56 Å and 1 As at 2.59 Å.", "These energies put the crystal 7 meV per atom above its competing phases of other formulas, which is within the functional's error, so it is taken as level with them, which narrows the chemical potentials' range or fixes them.", "With the Fermi level at the valence-band top, the formation energy is 3.15 eV at a charge of +1. By these runs that charge is never stable, and in a larger cell the defect may not keep it.", "With the Fermi level less than 0.45 eV below the conduction-band bottom its energy is below zero, so it would form until it had pushed the Fermi level back.", "The remaining notes are on the crystal's structure and ground state.", "At its size, the gap in r²SCAN is typically 20 to 40% too narrow, by our tests, and can be under half the real one."]}, "run_times": {"this_property": ["Our DFT code, r²SCAN single point (10 atoms, 49 k-points): 11 s on 4 vCPUs (AMD EPYC).", "Our DFT code, HSE06 single point (10 atoms, 100 k-points): 47 min on 16 vCPUs (AMD EPYC).", "Our DFT code, r²SCAN single point with band energies (10 atoms, 100 k-points, bands at 4 k-points): 13 s on 4 vCPUs (AMD EPYC).", "Our DFT code, r²SCAN DFPT Γ-point phonons, permittivity and Born charges with their ground state (10 atoms, 121 k-points, 484-point k-mesh for the density and further k-points of its own for the field's response): 3.7 min on 16 vCPUs (AMD EPYC).", "pydefect, finite-size charge corrections, 7 runs: 2 to 3 s each on 4 vCPUs (AMD EPYC), summing to 18 s.", "Its runs, timed or not, include those on the perfect crystal, and any on an element, but not those behind its hull of competing phases."]}}